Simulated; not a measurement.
{"formula": "Co2PdTa4Se12", "space_group": "C2/m", "property": "plasma frequency and Fermi velocity", "method": {"name": "r²SCAN+rVV10", "program": "The DFT code and BoltzTraP2 26.3.1", "known_error": "In our tests on 28 metals, its plasma frequencies missed the measured ones by 13% in the median and were mostly too high, most of all in the magnets Fe and FeSn, at 1.7 and 2.6 times the measured."}, "notes": ["BoltzTraP2 interpolated the bands from 10914 irreducible k-points. The sums over the Fermi surface are at 300 K, without spin–orbit coupling. The plasma frequency is Drude's, unscreened. All electrons are taken to have one mean free path λ, which isn't calculated. Correlations that make electrons heavier are left out."], "caution": "Some of these results are doubtful; see the notes after them.", "values": {"plasma_frequency_eV": 1.14, "rms_fermi_velocity_1e5_m_per_s": 4.18, "resistivity_times_mean_free_path_1e-16_ohm_m2": 179, "lowest_plasma_frequency_eV": 0.16, "highest_plasma_frequency_eV": 1.94, "resistivity_times_mean_free_path_along_best_axis_1e-16_ohm_m2": 65.4, "resistivity_times_mean_free_path_along_worst_axis_1e-16_ohm_m2": null}, "structure": {"cell": {"a": 13.116, "b": 3.411, "c": 19.249, "beta": 109.3}, "sites": [["Co", "4i", 0.2317, 0, 0.2838], ["Pd", "2a", 0, 0, 0], ["Ta", "4i", 0.2543, 0, 0.5942], ["Ta", "4i", 0.3744, 0, 0.8489], ["Se", "4i", 0.0324, 0, 0.8821], ["Se", "4i", 0.1312, 0, 0.4505], ["Se", "4i", 0.1928, 0, 0.0742], ["Se", "4i", 0.1834, 0, 0.7631], ["Se", "4i", 0.3813, 0, 0.3942], ["Se", "4i", 0.399, 0, 0.719]], "relaxed_in": "r²SCAN+rVV10", "starting_structure": "a calculated one from the Materials Project"}, "ground_state": {"method": "r²SCAN+rVV10", "program": "dft", "energy_above_hull_meV_per_atom": 0, "magnetic_order": "none"}, "notes_on_the_results": {"notes": ["The plasma frequency is 1.94 eV along b, 0.36 along a and 0.16 normal to the ab plane, with a root mean square of 1.14.", "The resistivity times λ is 65.4 × 10⁻¹⁶ Ω m² along b, 782 along a and 5500 normal to the ab plane, with a harmonic mean of 179. A product of over 999 isn't given as a value, since it is only rough, and the k-mesh's noise can make it far too low.", "A plasma frequency under 0.2 eV may be mostly the k-mesh's noise.", "Its free electrons move almost only along one direction. Such a metal often opens a gap by a Peierls distortion, which needs a larger cell or less symmetry than the relaxation allows.", "In this method it has few carriers, whose number rests on a slight overlap of the bands, so these figures are only rough.", "The remaining notes are on the crystal's structure and ground state.", "The ground state's bands, in r²SCAN+rVV10, touch or overlap only slightly, and that functional can close a real gap."]}, "run_times": {"this_property": ["r²SCAN+rVV10 single point with band energies, 26 runs (19 atoms, 144 k-points): from 22 s (bands at 62 k-points) to 1.9 min (bands at 910 k-points) on 16 vCPUs, summing to 36 min.", "BoltzTraP2, band interpolation and Boltzmann transport, 4 runs (19 atoms, 7 bands): from 3 s (157 irreducible k-points) to 6 s (1,202 irreducible k-points) on 4 vCPUs (Intel Xeon), summing to 16 s.", "BoltzTraP2, band interpolation and Boltzmann transport, 2 runs (19 atoms, 7 bands): 34 s (3,326 irreducible k-points) and 10 min (10,914 irreducible k-points) on 32 vCPUs (AMD EPYC).", "Together these used 15 vCPU-hours."]}}